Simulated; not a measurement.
{"subject": "3C-SiC with P on 3.12% of the C sites (1.5×10²¹ cm⁻³)", "series": ["Dopants on 3.12% of the C sites of 3C-SiC (1.5×10²¹ cm⁻³)", "P on C in 3C-SiC"], "host": {"name": "3C-SiC", "space_group": "F-43m", "conventional_vectors_ang": {"a": [4.357, 0.0, 0.0], "b": [0.0, 0.0, 4.357], "c": [0.0, -4.357, 0.0]}, "about": "Its lattice was relaxed beforehand in our DFT code, with r²SCAN.", "conduction_edge_at": "X", "valence_edge_at": "Γ"}, "cell": {"about": "One neutral dopant in a periodic cell with the undoped lattice, so the dopants form an ordered array, all of them substitutional, with no pairs, clusters or compensating defects. It doesn't show whether so much can be dissolved, or how much of it would be active in a real sample. In particular, one neutral dopant can't form a negative DX centre by taking another's electron.", "formula": "Si32C31P", "nearest_dopants_apart_ang": 8.7, "vectors_ang": [[8.713, 0.0, 0.0], [0.0, 8.713, 0.0], [0.0, 0.0, 8.713]]}, "structure": {"method": "r²SCAN in VASP 6.6.1 (our patched build), on a k-mesh of 3×3×3, through Γ, with our own optimiser. PBEsol first relaxed 6 starts with no symmetry in a cell of 64 atoms: the dopant on its site, with its neighbours moved out or in, with a bond broken in either of two ways, and shaken. r²SCAN then relaxed the lowest few there, each with the symmetry that it nearly had, and the best once more with no symmetry and a bond stretched. A form with less symmetry is taken only if it's lower by about 0.03 eV. In r²SCAN, a dopant whose valence differs from the replaced atom's began with a moment, and unless one is given lost it, or was lower without it. A hybrid's own relaxation, which wasn't run, might trap a carrier that this leaves free.", "site": "C site, beside 4 Si", "point_group": "-43m", "keeps_the_site's_symmetry": true, "dopant's_move_ang": 0.0, "bonds_ang": ["Si 2.140", "Si 2.140", "Si 2.140", "Si 2.140"], "the_replaced_atom's_bonds_ang": ["Si 1.887", "Si 1.887", "Si 1.887", "Si 1.887"], "atoms_near_the_dopant_ang": ["P 0.000 0.000 0.000", "Si -1.236 1.236 1.236", "Si -1.236 -1.236 -1.236", "Si 1.236 1.236 -1.236", "Si 1.236 -1.236 1.236", "C 0.002 2.212 2.212", "C -0.002 2.212 -2.212", "C -0.002 -2.212 2.212", "C 0.002 -2.212 -2.212", "C 2.212 0.002 2.212", "C 2.212 -0.002 -2.212", "C 2.212 2.212 0.002", "C 2.212 -2.212 -0.002", "C -2.212 -0.002 2.212", "C -2.212 0.002 -2.212", "C -2.212 2.212 -0.002", "C -2.212 -2.212 0.002", "Si -1.092 1.091 -3.277", "Si -1.092 3.277 -1.091", "Si -1.092 -3.277 1.091", "Si -1.092 -1.091 3.277", "Si 1.091 1.091 3.277", "Si 1.091 3.277 1.091", "Si 1.091 -3.277 -1.091", "Si 1.091 -1.091 -3.277", "Si 3.277 1.091 1.091", "Si 3.277 -1.091 -1.091", "Si -3.277 1.091 -1.091", "Si -3.277 -1.091 1.091"]}, "lattice_strain": {"method": "r²SCAN in VASP 6.6.1 (our patched build): the doped cell's stress, less the undoped cell's and corrected for the plane waves' cutoff and the forces left on its atoms, over the host's stiffness. This is the strain that would free the cell, to first order, averaged over the dopant's orientations. It includes the free carriers' own effect. The bands below are at the undoped lattice, and the gap's further change is the undoped host's under this strain, in r²SCAN.", "known_error": "Against measured lattices, for 17 dopants in Si, Ge, diamond, GaAs, GaSb and two oxides, the median error in the strain over the dopants' density was 0.25 Å³, or 9%, with every sign right, which passed our check. In those oxides, Nb's in SrTiO₃ was 1% too large, and Sn's in In₂O₃ 37% too small. It has no layered host.", "mean_linear_strain_percent": 0.587, "linear_strain_over_the_dopants'_density_ang3": 3.88, "gap's_further_change_eV": 0.011}, "bands": {"method": "Each method is a self-consistent run in VASP 6.6.1 (our patched build) on the structure above, with a Gaussian smearing of 0.08 eV and no spin–orbit coupling. Our own script unfolds its orbitals by projecting them on the host's Bloch states. A doped cell's band edge is where most of the weight of the host's edge state has gone, so the dopant's own states may lie in the gap beyond it. Where the dopant splits degenerate states, an edge or valley is the mean of those that fold onto one k-point of the cell. Changes are from the same cell with no dopant, and an edge's own shift is against the mean potential at the cores of the host's atoms beyond the dopant's neighbours. A share on an atom is that of the weight within all the atoms' spheres. Carriers count as free where over half of their orbital (or 35%, if that gives a whole number of them) lies on the host's few states nearest the edge, or nearly all on its nearest dozen, and the edge itself holds some. Two filled orbitals that share one such state evenly count as one. The plane waves reach 430 eV, with the PAW files C_GW, P_GW and Si_GW. The undoped host's Fermi surface for that many carriers comes from fine k-meshes of its primitive cell, in the same method, at 0 K, and gives the rigid bands' values. The unfolded band's shift and slope at 2 pairs of k-points then give the values with the dopant, and those with the same carriers in a uniform background in its place. Those points lie away from the array's Bragg planes, on HSE06's surface for the nearest of 0.5, 1, 2 or 3 carriers in the cell. An ordered array also slows an orbital just by mixing in the host's states that it folds nearby, as a random alloy wouldn't. So the slope is divided by that which the same mixture of up to 14 of the nearest would have in the rigid bands. The Fermi level and the edges keep the array's repulsion between those states, except among nearly level ones, whose mean is taken. The optical mass is ne²/ε₀ωp², with ωp unscreened, so a measured plasma edge lies lower by about √ε∞. It has no enhancement by phonons. None of these functionals has the carriers' dynamical screening, which narrows a real doped crystal's gap, and only the hybrid has part of their exchange. The array folds host states near the conduction edge onto each other, and the dopant's self-consistent potential mixes them. The scattering potential is the root-mean-square matrix element between those that first become nearly level, about 0.00 eV from the edge and 1.44 Å⁻¹ apart, times the cell's volume. Where a second band is nearly level at the same wavevector, the mean includes the element with it too, which may be zero by symmetry. In the Born approximation the rate of scattering between them goes as its square. It isn't a mobility, and says nothing of scattering between other states. It's left out where the dopant mixes them strongly with further levels.", "known_error": "The masses missed our check against measured plasma energies: for 10 pairs of host and dopant, HSE06's median error was 32%, and the meta-GGAs' 19 to 34%. In HSE06, Mo in In₂O₃ got no mass, and counts as a miss. P in Ge was within 1%, Sn in In₂O₃ about 10% too light, C in GaAs 45% too heavy, and Nb in SrTiO₃ 65% too light. Two labs' masses for Al in ZnO themselves differ by a factor of 1.8. The rise of the absorption edge, or of the Fermi level over the valence edge, missed our check: for 10 donors in oxides and GaN, HSE06's was always above the measured one, by a median of 0.24 eV, or 82%, and the meta-GGAs' by 0.23 to 0.29 eV. It had the right order in 39 of the 41 pairs of one lab's samples that differ by over 0.05 eV. The gap's narrowing by carriers missed our check: for Si in β-Ga₂O₃ and Zn in GaAs, HSE06 gave only about 12% of that inferred from measurements, and the meta-GGAs about 5%. In our tests on F in ZnO and Al in Si, a cutoff of 620 eV with finer grids moved the meta-GGAs' change of gap, Fermi level and mass by at most 1%. For Al in 54 atoms of Si, a finer k-mesh moved HSE06's by 3%, 1% and under 1%. The array's shape matters. For 147 dopants in two shapes of cell, scaled to one concentration, r²SCAN's change of gap differed by a median of 0.012 eV (28% of it), and for one in ten by over 0.04 eV, or more than its own size. Between two shapes of cell, for 120 donors and acceptors in r²SCAN, the dopant's effect on the Fermi level differed by a median of 0.006 eV (2% of its depth), and for one in ten by over 0.04 eV (9%). Its effect on the mass differed by under 4% of the mass for nine in ten.", "HSE06, a screened hybrid": {"k_mesh": "2×2×2, shifted off Γ", "spin": "It was run without spin.", "outcome": "Each dopant gives 1 free electron to the host's conduction band, or 1.5×10²¹ cm⁻³.", "undoped_gap_eV": 2.223, "gap_change_eV": -0.139, "conduction_edge": {"shift_eV": -0.148, "weight_kept_percent": 99, "on_the_dopant_percent": 3.0, "split_between": [{"shift_eV": -0.381, "weight_percent": 33}, {"shift_eV": -0.033, "weight_percent": 66}]}, "valence_edge": {"shift_eV": -0.008, "weight_kept_percent": 97, "on_the_dopant_percent": 4.7}, "free_electrons": {"with_the_dopant": {"fermi_level_above_the_conduction_edge_eV": 0.625, "fermi_level_above_the_valence_edge_eV": 2.709, "optical_mass_in_electron_masses": 0.355, "unscreened_plasma_energy_eV": 2.42}, "undoped_in_a_uniform_background": {"gap_change_eV": -0.052, "fermi_level_above_the_conduction_edge_eV": 0.668, "optical_mass_in_electron_masses": 0.357, "unscreened_plasma_energy_eV": 2.42}, "undoped_with_rigid_bands": {"fermi_level_above_the_conduction_edge_eV": 0.658, "optical_mass_in_electron_masses": 0.362, "unscreened_plasma_energy_eV": 2.4, "states_at_the_fermi_level_per_eV_cm3": 3.9e+21}}, "band_at_the_fermi_surface": {"slope_over_the_undoped_band's": 1.02, "at_each_pair_of_k_points": [1.02, 1.02], "with_only_the_seven_nearest_put_down_to_the_array": 1.02, "with_the_array's_own_slowing": 1.03, "weight_kept_percent": 92, "on_the_dopant_percent": 3.3, "mostly_in_its_shell": "s", "on_the_replaced_atom_when_undoped_percent": 0.9}, "scattering_potential_for_electrons_eV_ang3": 77.0}, "r²SCAN, a meta-GGA": {"k_mesh": "6×6×6, shifted off Γ", "spin": "It was run without spin.", "outcome": "Each dopant gives 1 free electron to the host's conduction band, or 1.5×10²¹ cm⁻³.", "undoped_gap_eV": 1.72, "gap_change_eV": -0.1, "conduction_edge": {"shift_eV": -0.11, "weight_kept_percent": 99, "on_the_dopant_percent": 3.0, "split_between": [{"shift_eV": -0.296, "weight_percent": 33}, {"shift_eV": -0.018, "weight_percent": 66}]}, "valence_edge": {"shift_eV": -0.01, "weight_kept_percent": 97, "on_the_dopant_percent": 4.5}, "free_electrons": {"with_the_dopant": {"fermi_level_above_the_conduction_edge_eV": 0.61, "fermi_level_above_the_valence_edge_eV": 2.231, "optical_mass_in_electron_masses": 0.371, "unscreened_plasma_energy_eV": 2.37}, "undoped_in_a_uniform_background": {"gap_change_eV": -0.013, "fermi_level_above_the_conduction_edge_eV": 0.644, "optical_mass_in_electron_masses": 0.37, "unscreened_plasma_energy_eV": 2.37}, "undoped_with_rigid_bands": {"fermi_level_above_the_conduction_edge_eV": 0.643, "optical_mass_in_electron_masses": 0.371, "unscreened_plasma_energy_eV": 2.37, "states_at_the_fermi_level_per_eV_cm3": 4e+21}, "rigid_bands'_change_with_spin_orbit_coupling": {"fermi_level's_depth_eV": 0.0, "optical_mass_percent": 0}}, "band_at_the_fermi_surface": {"slope_over_the_undoped_band's": 1.0, "at_each_pair_of_k_points": [1.0, 1.0], "with_only_the_seven_nearest_put_down_to_the_array": 1.0, "with_the_array's_own_slowing": 1.01, "weight_kept_percent": 94, "on_the_dopant_percent": 3.2, "mostly_in_its_shell": "s", "on_the_replaced_atom_when_undoped_percent": 0.9}, "scattering_potential_for_electrons_eV_ang3": 61.0}, "TASK, a meta-GGA made for band gaps": {"k_mesh": "6×6×6, shifted off Γ", "spin": "It was run without spin.", "outcome": "Each dopant gives 1 free electron to the host's conduction band, or 1.5×10²¹ cm⁻³.", "undoped_gap_eV": 1.99, "gap_change_eV": -0.139, "conduction_edge": {"shift_eV": -0.144, "weight_kept_percent": 99, "on_the_dopant_percent": 3.2, "split_between": [{"shift_eV": -0.356, "weight_percent": 33}, {"shift_eV": -0.04, "weight_percent": 66}]}, "valence_edge": {"shift_eV": -0.006, "weight_kept_percent": 97, "on_the_dopant_percent": 4.6}, "free_electrons": {"with_the_dopant": {"fermi_level_above_the_conduction_edge_eV": 0.648, "fermi_level_above_the_valence_edge_eV": 2.5, "optical_mass_in_electron_masses": 0.347, "unscreened_plasma_energy_eV": 2.45}, "undoped_in_a_uniform_background": {"gap_change_eV": -0.045, "fermi_level_above_the_conduction_edge_eV": 0.691, "optical_mass_in_electron_masses": 0.346, "unscreened_plasma_energy_eV": 2.46}, "undoped_with_rigid_bands": {"fermi_level_above_the_conduction_edge_eV": 0.688, "optical_mass_in_electron_masses": 0.347, "unscreened_plasma_energy_eV": 2.45, "states_at_the_fermi_level_per_eV_cm3": 3.7e+21}}, "band_at_the_fermi_surface": {"slope_over_the_undoped_band's": 1.0, "at_each_pair_of_k_points": [1.0, 1.0], "with_only_the_seven_nearest_put_down_to_the_array": 1.0, "with_the_array's_own_slowing": 1.01, "weight_kept_percent": 92, "on_the_dopant_percent": 3.3, "mostly_in_its_shell": "s", "on_the_replaced_atom_when_undoped_percent": 0.9}, "scattering_potential_for_electrons_eV_ang3": 70.0}, "LAK, a meta-GGA made for gaps and bonding": {"k_mesh": "6×6×6, shifted off Γ", "spin": "It was run without spin.", "outcome": "Each dopant gives 1 free electron to the host's conduction band, or 1.5×10²¹ cm⁻³.", "undoped_gap_eV": 2.134, "gap_change_eV": -0.148, "conduction_edge": {"shift_eV": -0.156, "weight_kept_percent": 99, "on_the_dopant_percent": 3.2, "split_between": [{"shift_eV": -0.387, "weight_percent": 33}, {"shift_eV": -0.042, "weight_percent": 66}]}, "valence_edge": {"shift_eV": -0.008, "weight_kept_percent": 97, "on_the_dopant_percent": 4.4}, "free_electrons": {"with_the_dopant": {"fermi_level_above_the_conduction_edge_eV": 0.58, "fermi_level_above_the_valence_edge_eV": 2.565, "optical_mass_in_electron_masses": 0.376, "unscreened_plasma_energy_eV": 2.36}, "undoped_in_a_uniform_background": {"gap_change_eV": -0.051, "fermi_level_above_the_conduction_edge_eV": 0.631, "optical_mass_in_electron_masses": 0.376, "unscreened_plasma_energy_eV": 2.35}, "undoped_with_rigid_bands": {"fermi_level_above_the_conduction_edge_eV": 0.627, "optical_mass_in_electron_masses": 0.379, "unscreened_plasma_energy_eV": 2.35, "states_at_the_fermi_level_per_eV_cm3": 4e+21}}, "band_at_the_fermi_surface": {"slope_over_the_undoped_band's": 1.01, "at_each_pair_of_k_points": [1.01, 1.01], "with_only_the_seven_nearest_put_down_to_the_array": 1.01, "with_the_array's_own_slowing": 1.02, "weight_kept_percent": 90, "on_the_dopant_percent": 3.4, "mostly_in_its_shell": "s", "on_the_replaced_atom_when_undoped_percent": 0.8}, "scattering_potential_for_electrons_eV_ang3": 76.0}, "agreement": "The methods agree on the number of free carriers. At the undoped lattice the gap narrows in HSE06, r²SCAN, TASK and LAK. Against the rigid bands', the optical mass changes by no more than 8% in HSE06, r²SCAN, TASK and LAK."}, "run_times": ["PBEsol relaxation of a doped cell in VASP, 6 runs (64 atoms): 121 to 259 s each on 8 vCPUs (AMD EPYC, Intel Xeon).", "r²SCAN relaxation of a doped cell in VASP (64 atoms): 550 s on 16 vCPUs (AMD EPYC).", "r²SCAN relaxation of a doped cell in VASP (64 atoms): 1,619 s on 32 vCPUs (AMD EPYC).", "r²SCAN bands of the doped cell in VASP (64 atoms): 496 s on 16 vCPUs (AMD EPYC).", "r²SCAN stress of the doped cell in VASP (64 atoms): 491 s on 8 vCPUs (Intel Xeon).", "r²SCAN stress of the undoped cell in VASP (64 atoms): 583 s on 8 vCPUs (AMD EPYC).", "r²SCAN bands of the undoped cell in VASP (64 atoms): 309 s on 32 vCPUs (AMD EPYC).", "r²SCAN bands of the undoped cell with carriers in a uniform background in VASP (64 atoms): 881 s on 16 vCPUs (Intel Xeon).", "TASK bands of the doped cell in VASP (64 atoms): 290 s on 16 vCPUs (AMD EPYC).", "TASK bands of the undoped cell in VASP (64 atoms): 179 s on 32 vCPUs (AMD EPYC).", "TASK bands of the undoped cell with carriers in a uniform background in VASP (64 atoms): 298 s on 16 vCPUs (AMD EPYC).", "LAK bands of the doped cell in VASP (64 atoms): 496 s on 16 vCPUs (AMD EPYC).", "LAK bands of the undoped cell in VASP (64 atoms): 204 s on 32 vCPUs (AMD EPYC).", "LAK bands of the undoped cell with carriers in a uniform background in VASP (64 atoms): 500 s on 16 vCPUs (AMD EPYC).", "HSE06 bands of the doped cell in VASP (64 atoms): 760 s on 32 vCPUs (AMD EPYC).", "HSE06 bands of the undoped cell in VASP (64 atoms): 603 s on 32 vCPUs (AMD EPYC).", "HSE06 bands of the undoped cell with carriers in a uniform background in VASP (64 atoms): 617 s on 32 vCPUs (AMD EPYC)."]}